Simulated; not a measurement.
{"formula": "La5Os2O12", "space_group": "C2/m", "property": "magnetic ground state among collinear orders", "method": {"name": "r²SCAN", "program": "dft", "known_error": "On insulators without a U in our tests, it told rightly whether a magnet has a net moment or is an antiferromagnet in 124 of 135, missed measured ordered moments by 0.4 μB on average, and gave an order to 9 of 22 that really have none. Its competing phases and elements may have used any of our builds. Put on one zero, their energies agreed within 0.13 meV per atom in nine of ten, but about one magnetic run in fifty ended in another state."}, "notes": ["The moments are spins alone, and a site's is that within a sphere whose radius is about 0.4 of its atom's shortest bond. That holds only a third to three quarters of a 4d or 5d ion's spin.", "A label such as O1 counts that element's sites, in the structure's order.", "The values with spin–orbit coupling rest on a further run, with no atom moved and the spins started along c. All the others leave it out.", "The magnetic orders were compared without spin–orbit coupling, which is strong on Os, and can change which is lowest."], "caution": "Some of these results are doubtful; see the notes after them.", "values": {"magnetic_order": "antiferromagnetic", "kind_of_order_is_decided_in_this_method": true, "net_moment_μB_per_formula_unit": 0.0, "site_moments_μB": {"Os": [0.69, -0.69], "O1": [0.04, -0.04], "O4": [0.13, -0.13]}, "with_spin_orbit": {"sizes_of_spin_moments_μB": {"Os": 0.65}}, "without_it_on_the_same_k_points": {"sizes_of_spin_moments_μB": {"Os": 0.69}}, "list_of_orders": [{"order": "the ground state's order (spins opposed in none of the Os–Os pairs at 2.53 Å, all at 3.27 Å, half at 6.58 Å and none at 7.96 Å)", "energy_meV_per_magnetic_atom": -35}, {"order": "spins opposed in none of the Os–Os pairs at 2.53 Å, all at 3.27 Å, half at 6.58 Å and all at 7.96 Å", "energy_meV_per_magnetic_atom": -35}, {"order": "spins opposed in all of the Os–Os pairs at 2.53 Å, none at 3.27 Å, half at 6.58 Å and all at 7.96 Å", "energy_meV_per_magnetic_atom": -3.4}, {"order": "spins opposed in all of the Os–Os pairs at 2.53 Å, none at 3.27 Å, half at 6.58 Å and none at 7.96 Å", "energy_meV_per_magnetic_atom": -3.2}, {"order": "parallel spins", "energy_meV_per_magnetic_atom": 0}]}, "structure": {"cell": {"a": 13.147, "b": 5.79, "c": 7.954, "beta": 107.78}, "sites": [["La", "2a", 0, 0, 0], ["La", "4i", 0.3082, 0, 0.1462], ["La", "4i", 0.3122, 0, 0.6663], ["Os", "4h", 0, 0.2185, 0.5], ["O", "4i", 0.001, 0, 0.6928], ["O", "4i", 0.501, 0, 0.6585], ["O", "8j", 0.1554, 0.2504, 0.0774], ["O", "8j", 0.1576, 0.2438, 0.5776]], "relaxed_in": "r²SCAN", "starting_structure": "a calculated one from the Alexandria database"}, "ground_state": {"method": "r²SCAN", "program": "dft", "energy_above_hull_meV_per_atom": 44}, "notes_on_the_results": {"notes": ["By their coarse meshes of k-points, the list's energies can be several meV off.", "Spins are parallel out to 2.53 Å, and opposed in all of the Os–Os pairs at 3.26 Å. The spins form (110) layers 2.3 to 3.0 Å apart, two up and two down.", "This is the lowest state found from 13 collinear starts. The list's distances and energies, per Os, are from rougher runs with fewer k-points, on the structure relaxed from parallel spins. With the two compared states relaxed and with the full k-points, this state lies 36 meV per Os below parallel spins. The list leaves out further states, from −0.6 up. In the list, the state at 0 is a metal.", "The ground state's band edges weren't searched for again with spin–orbit coupling, so its gap with that may be too wide.", "Without a U, the gap in r²SCAN of a compound with moments on an open d shell can be several times too narrow."]}}